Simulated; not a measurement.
{"formula": "Ag2AlF5", "space_group": "Immm", "property": "effective masses", "method": {"name": "r²SCAN without spin–orbit coupling or phonons, as the bare bands' conductivity masses, averaged over each edge's carriers at 300 K", "program": "The DFT code and BoltzTraP2 26.3.1"}, "notes": ["A carrier's mass is the harmonic mean over directions.", "The distance to the next band is the least at one k-point, among the states within 0.1 eV of the edge.", "Coordinates of k are in the reciprocal axes of the conventional cell.", "The remaining notes are on the crystal's structure and ground state.", "r²SCAN puts Cu's and Ag's filled d levels too high, so such a compound's gap is typically 1 to 2 eV too narrow, and can close."], "caution": "Some of these results are doubtful; see the notes after them.", "structure": {"cell": {"a": 3.689, "b": 5.639, "c": 9.931}, "sites": [["Ag", "4i", 0, 0, 0.3527], ["Al", "2a", 0, 0, 0], ["F", "2b", 0, 0.5, 0.5], ["F", "8l", 0, 0.2247, 0.128]], "relaxed_in": "r²SCAN", "starting_structure": "a calculated one from the Alexandria database"}, "values": {"electron_mass_mₑ": 0.58, "electron_masses_by_direction_mₑ": {"along a": 0.52, "along b": 0.53, "along c": 0.74}, "electron_density_of_states_mass_mₑ": 0.58, "effective_density_of_conduction_states_at_300_K_per_cm3": 1.1e+19, "conduction_bottom_at": "Γ", "distance_to_the_next_conduction_band_eV": 4.72, "hole_mass_mₑ": 6.5, "hole_masses_by_direction_mₑ": {"along a": 4.1, "along b": 5.7, "along c": 24}, "hole_density_of_states_mass_mₑ": 6.6, "effective_density_of_valence_states_at_300_K_per_cm3": 4.2e+20, "valence_top_at": "zone-boundary point k = (0, 0, 1)", "distance_to_the_next_valence_band_eV": 0.06}, "ground_state": {"method": "r²SCAN", "program": "dft", "energy_above_hull_meV_per_atom": 0, "magnetic_order": "none"}, "notes_on_the_results": {"notes": ["The gap of these bands, 2.00 eV, is well under HSE06's with spin–orbit coupling, 3.49, so their edges may be other states than the real ones, or have other shapes."], "on_the_method": {"known_error": "We have no test on bands as narrow as its holes', whose masses depend strongly on the functional, and whose real carriers often hop as small polarons."}}, "run_times": {"this_property": ["r²SCAN single point with band energies, 3 runs (8 atoms, 96 k-points): from 12 s (bands at 98 k-points) to 14 s (bands at 256 k-points) on 4 vCPUs (AMD EPYC), summing to 39 s.", "r²SCAN single point with band energies, 2 runs (8 atoms, 96 k-points, bands at 320 k-points): 5 to 6 s each on 16 vCPUs (AMD EPYC).", "BoltzTraP2, band interpolation and Boltzmann transport (8 atoms, 4 bands, 406 irreducible k-points): 9 s on 4 vCPUs (Intel Xeon).", "Together these used 6.1 vCPU-minutes."]}}